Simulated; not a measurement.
{"formula": "SrCa3S4", "space_group": "P4/mmm", "property": "refractive index and optical absorption", "method": {"name": "r²SCAN by independent particles, moved to HSE06's gap, without excitons, local fields, phonons or spin–orbit coupling", "program": "dft", "known_error": "In our tests on 54 crystals with direct gaps over 1.2 eV, it missed the refractive index measured below the gap by 3% on average, while Abbe numbers were about a quarter too high, and absorption near the edge was often only half the measured."}, "notes": ["The onsets share the error of HSE06's gap. In our tests on 150 semiconductors to which it gave 1 to 4 eV, HSE06 missed the measured gap by 0.3 eV on average, and was up to about 1 eV too narrow in ionic ones.", "The remaining notes are on the crystal's structure and ground state.", "The gap in r²SCAN is typically 20 to 30% too narrow, by our tests."], "caution": "The crystal's structure or ground state is in some doubt; see the notes after the results.", "structure": {"cell": {"a": 4.1, "c": 11.565}, "sites": [["Sr", "1a", 0, 0, 0], ["Ca", "1b", 0, 0, 0.5], ["Ca", "2h", 0.5, 0.5, 0.2545], ["S", "1c", 0.5, 0.5, 0], ["S", "1d", 0.5, 0.5, 0.5], ["S", "2g", 0, 0, 0.2566]], "relaxed_in": "r²SCAN", "starting_structure": "a calculated one from the Open Quantum Materials Database"}, "values": {"refractive_index_at_long_wavelengths": 2.11, "electronic_permittivity": 4.46, "refractive_index_at_589_nm": 2.19, "birefringence_at_long_wavelengths": 0.002, "birefringence_at_589_nm": 0.003, "abbe_number": 19, "onset_of_direct_absorption_at_1_per_μm_eV": 4.07, "onset_above_band_gap_eV": 0.65, "onset_of_direct_absorption_at_10_per_μm_eV": 4.25, "direct_absorption_at_589_nm_per_μm": 0, "efficiency_of_an_ideal_solar_cell_0.5_μm_thick_by_direct_absorption_percent": 0.1}, "ground_state": {"method": "r²SCAN", "program": "dft", "energy_above_hull_meV_per_atom": 21, "magnetic_order": "none"}, "notes_on_the_results": {"notes": ["Every transition is moved up by 0.59 eV, which makes the least direct gap 3.42 eV, as in HSE06. That is also its band gap.", "The transition across r²SCAN's least direct gap, at Γ, is weak: its Kane energy 2|p|²/m is 0.03 eV, as a mean over polarisations (0.05 across c and 0.00 along c). That is summed over the 3 transitions within about 0.03 eV of the lowest. The first transition at that point whose mean Kane energy is 1 eV or more lies 0.78 eV higher.", "Direct absorption that is under 1 per μm, but can still matter in a thick piece, begins at the least direct gap of 3.42 eV.", "The polarisations' onsets lie close together: their spread, from where one reaches 1 per μm to where all do, is 0.01 eV.", "Up to 10 eV, the mean ε₂, smoothed by 0.1 eV, has peaks of 6.8 at 7.3 eV and 6.8 at 8.1 eV.", "The remaining notes are on the crystal's structure and ground state.", "Another structure of this formula, one from Alexandria in space group Cmmm, lies 6 meV per atom below the crystal."]}, "run_times": {"this_property": ["HSE06 single point with band energies (8 atoms, 50 k-points, bands at 2 k-points): 9 s on 16 vCPUs (AMD EPYC).", "r²SCAN single point with independent-particle optics (8 atoms, 100 k-points, 50-point k-mesh for the optics, 89 bands, k·p interpolation between the k-points): 41 s on 4 vCPUs (AMD EPYC).", "r²SCAN single point with independent-particle optics (8 atoms, 100 k-points, 1 k-point for the optics, 37 empty bands): 8 s on 4 vCPUs (AMD EPYC).", "Together these used 5.7 vCPU-minutes."]}}